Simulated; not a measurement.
{"formula": "Cs2NpO4(O2)", "space_group": "Immm", "property": "refractive index and optical absorption", "method": {"name": "r²SCAN by independent particles, moved to HSE06's gap, without excitons, local fields, phonons or spin–orbit coupling", "program": "dft", "known_error": "We have no test on magnets, and in our tests on 54 other crystals with direct gaps over 1.2 eV, it missed the refractive index measured below the gap by 3% on average."}, "notes": ["Spin–orbit coupling, which is left out, narrows the band gap by an estimated 0.13 eV, and may move the onsets by as much.", "The onsets share the error of HSE06's gap. We have no test on such magnets, and in our tests on 44 magnetic insulators of 3d metals HSE06 missed the measured gap by 0.7 eV on average.", "The remaining notes are on the crystal's structure and ground state.", "Where the moments lie on non-metals, the gap in r²SCAN can be far narrower than a hybrid functional's.", "With spin–orbit coupling a gap in r²SCAN is usually too narrow, so it needn't be nearer the real one than the gap without.", "r²SCAN can choose the wrong magnetic order, or give one to a crystal that really has none."], "structure": {"cell": {"a": 5.011, "b": 6.319, "c": 12.263}, "sites": [["Cs", "4i", 0, 0, 0.3353], ["Np", "2a", 0, 0, 0], ["O", "4h", 0, 0.3949, 0.5], ["O", "8l", 0, 0.2035, 0.1116]], "relaxed_in": "r²SCAN", "starting_structure": "a calculated one from the Alexandria database"}, "values": {"refractive_index_at_long_wavelengths": 1.76, "electronic_permittivity": 3.11, "refractive_index_at_589_nm": 1.81, "refractive_index_at_589_nm_by_polarisation": {"along a": 1.67, "along b": 1.88, "along c": 1.87}, "birefringence_at_long_wavelengths": 0.206, "birefringence_at_589_nm": 0.205, "abbe_number": null, "onset_of_direct_absorption_at_1_per_μm_eV": 2.71, "onset_above_band_gap_eV": 0.01, "onset_of_direct_absorption_at_10_per_μm_eV": 3.9, "direct_absorption_at_589_nm_per_μm": 0, "efficiency_of_an_ideal_solar_cell_0.5_μm_thick_by_direct_absorption_percent": 3.0}, "ground_state": {"method": "r²SCAN", "program": "dft", "energy_above_hull_meV_per_atom": 72, "magnetic_order": "antiferromagnetic"}, "notes_on_the_results": {"notes": ["Every transition is moved up by 1.69 eV, which makes the least direct gap 2.70 eV, as in HSE06. That is also its band gap.", "The transition across r²SCAN's least direct gap is forbidden or nearly so: its Kane energy 2|p|²/m is under 0.01 eV. No transition at that point up to 3.0 eV higher has a mean Kane energy of 1 eV.", "Some polarisation reaches 1 per μm at 2.70 eV, and each has done so by 3.83 eV. But they don't all reach it at once until 4.57 eV. By axis, it is first reached at 3.83 eV along a, 2.73 eV along b and 2.70 eV along c.", "Up to 10 eV, the mean ε₂, smoothed by 0.1 eV, has peaks of 1.4 at 4.2 eV, 3.3 at 4.7 eV, 5.3 at 7.8 eV and 4.5 at 9.0 eV.", "The mean index rises by 0.0446 from 656 to 486 nm, for an Abbe number of 18.1, which doesn't count, since the crystal absorbs at or near those wavelengths.", "Sunlight (AM1.5G) offers 4.0 mA/cm² above the band gap of 2.70 eV, of which a film 500 nm thick on a mirror, with no reflection at its front, absorbs 1.4. With only the radiative loss of a perfect absorber with that gap, a film's efficiency would be 3.0%. That is as uncertain as the absorption near the edge.", "The shift exceeds the gap that it corrects, so the strength of the absorption near the edge is uncertain. Where that absorption is strong, the index is uncertain too, even at long wavelengths. In a magnet one shift for all transitions is crude, and those within an ion's own shell, which colour many such crystals, are missing. Local fields, which are strong in a molecule or a molecular ion, would lower the index most along its bonds, and can halve the birefringence. If p, d or f levels of Np form a band edge, spin–orbit coupling mixes them, which can brighten a weak or forbidden transition, though not one that parity forbids, and can shrink the spread between polarisations. r²SCAN misplaces the f levels of Np, so the transitions from or to them are unreliable."]}, "run_times": {"this_property": ["HSE06 single point with band energies (18 atoms, 3×3×3 k-mesh, bands at 8 k-points, spin-polarised): 16 min on 16 vCPUs (Intel Xeon).", "r²SCAN single point with independent-particle optics, 2 runs (18 atoms, 128 k-points, spin-polarised): 39 s (1 k-point for the optics, 50 empty bands) and 20 min (98 empty bands, k·p interpolation between the k-points) on 16 vCPUs (Intel Xeon).", "Together these used 9.7 vCPU-hours."]}}